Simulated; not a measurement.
{"formula": "Tl2Cu2SnS4", "space_group": "Ibam", "property": "the band gap in LAK, TASK, mTASK or HLE17, semilocal stand-ins for a hybrid", "method": {"name": "a meta-GGA made for gaps, starting from the crystal as relaxed in r²SCAN", "program": "VASP 6.6.1", "settings": {"functional": "LAK"}, "run_in": "LAK", "in_general": "Each meta-GGA is self-consistent on the ground state's structure and magnetic order, without spin–orbit coupling. In our tests against measured gaps, mean errors for s–p semiconductors and wide-gap insulators were: TASK +0.1 and −0.5 eV, mTASK +0.4 and +0.5, LAK −0.2 and −2.4, HLE17 −0.3 and −1.7, and r²SCAN −0.6 and −2.5. All were low for oxides with empty d shells, and TASK averaged −0.7 in oxides and fluorides. VASP gives the levels, and our own scripts find the band edges. Any check in GPAW calls Libxc through a wrapper of our own for LAK and HLE17, and makes some of its PAW files afresh."}, "values": {"band_gap_in_LAK_in_eV": 0.58, "excess_of_the_least_direct_gap_over_the_band_gap_in_LAK_in_eV": 0.32}, "structure": {"cell": {"a": 5.29, "b": 11.503, "c": 13.614}, "sites": [["Tl", "8j", 0.2364, 0.3789, 0], ["Cu", "8g", 0, 0.2748, 0.25], ["Sn", "4a", 0, 0, 0.25], ["S", "16k", 0.2328, 0.1308, 0.1448]], "relaxed_in": "r²SCAN", "starting_structure": "a measured one from the Crystallography Open Database"}, "notes_on_the_results": {"notes": ["Band gap in LAK, by VASP, on the structure that r²SCAN gave: 0.58 eV, indirect, from a point near k = (0.35, 0, 0) to Γ. The least direct gap is 0.90 eV, at Γ. Here k is in the reciprocal axes of the conventional cell.", "Band gap in r²SCAN itself, by our DFT code in the ground state: 0.43 eV, indirect, from a point near k = (0.35, 0, 0) to Γ."]}, "run_times": {"this_calculation": ["VASP, LAK ground state and band-edge search (18 atoms, 72 k-points): 28 min on 16 vCPUs (Intel Xeon)."]}}